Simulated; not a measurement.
{"formula": "Na2LiAgSe2", "space_group": "Ibam", "property": "spin–orbit splittings at the band edges", "method": {"name": "r²SCAN with spin–orbit coupling", "program": "dft", "known_error": "In our tests on 11 semiconductors with no atom heavier than tellurium, r²SCAN's split-off energies were typically 5% under the measured ones (in Carrier and Wei, arXiv:cond-mat/0403409), while its gaps are usually too narrow, and its spin splittings have had only one test against measurement (Sakano et al., arXiv:1205.3005)."}, "notes": ["The bands, and so the gap, were made self-consistent with spin–orbit coupling, with no atom moved.", "The crystal has an inversion, which with time reversal keeps every level twofold, so no band's spins are split.", "The remaining notes are on the crystal's structure and ground state.", "r²SCAN puts Cu's and Ag's filled d levels too high, so such a compound's gap is typically 0.6 to 1.1 eV too narrow, and can close."], "caution": "Some of these results are doubtful; see the notes after them.", "structure": {"cell": {"a": 5.99, "b": 14.08, "c": 5.941}, "sites": [["Na", "8j", 0.2333, 0.3265, 0], ["Li", "4a", 0, 0, 0.25], ["Ag", "4b", 0.5, 0, 0.25], ["Se", "8j", 0.2289, 0.1179, 0]], "relaxed_in": "r²SCAN", "starting_structure": "a calculated one from the Alexandria database"}, "values": {"r²SCAN_gap_without_the_coupling_eV": 1.47, "r²SCAN_gap_with_the_coupling_eV": 1.44, "valence_top_at": "Γ", "conduction_bottom_at": "Γ", "valence_spin_splitting_meV": 0, "valence_spin_splitting_coefficient_α_eV_Å": 0, "conduction_spin_splitting_meV": 0, "conduction_spin_splitting_coefficient_α_eV_Å": 0}, "ground_state": {"method": "r²SCAN", "program": "dft", "energy_above_hull_meV_per_atom": 0, "magnetic_order": "none"}, "notes_on_the_results": {"notes": ["Without the coupling, the valence edge at Γ has three levels within 556 meV. With it, the second pair of levels there lies 312 meV lower than the first, and the third 642 meV lower. The closest fit to one threefold level has a split-off energy of 281 meV. That doesn't count as a value, since levels so far apart may be unrelated, and fit by chance.", "Without the coupling, the conduction edge isn't a threefold level that lies clear of the other bands, so it gets no split-off energy."]}, "run_times": {"this_property": ["r²SCAN+SOC single point with band energies (12 atoms, 36 k-points, with a search for the band edges over many further k-points): 9 s on 16 vCPUs (AMD EPYC)."]}}